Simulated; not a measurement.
{"material": "amorphous Sc₀.₆B₀.₄O₁.₅ on GaN", "family": "amorphous insulators on GaN and silicon carbide", "design": {"channel": "GaN", "host": "Sc", "guest": "B", "share": 0.4, "nitrogen": 0}, "what": "one periodic stack of amorphous Sc₀.₆B₀.₄O₁.₅ and GaN(0001), with two interfaces", "formula": "Ga120Sc30B20H18N120O84", "method": "Quenched from the melt with the learned potential PET-MAD, and partly relaxed in r²SCAN with the channel's inner planes held. The barriers use this stack's line-up, HSE06 edges for the channel, and dielectric-dependent PBE0 edges for the vibrating glass. The channel is two mirrored halves, whose backs are capped with hydrogen and face each other across a gap.", "check_against_measurements": {"summary": "Barriers for holes were compared with 18 photoemission values from three groups, mostly of simple oxides on GaN. A change of insulator within one group's values was 0.63 eV off, against 1.03 eV for predicting no change, but among the metal oxides alone it was hardly better than predicting no change. Barriers for electrons failed the same check (1.6 eV off, no better than no change), and oxynitrides, the interface's own dipole and the other properties are unchecked.", "properties": {"barrier for holes": {"bar": "missed, with an error in a change of 0.63 eV, where 0.5 was allowed and predicting no change gives 1.03", "least_change_taken_as_resolved": "0.65 eV"}}, "failed": {"barrier for electrons": "an error in a change of 1.63 eV, against a bar of 0.50 and 1.60 for predicting no change"}}, "known_limit": "Against 12 measured cases on GaN and SiC, ten of this method's conduction edges were within about 0.8 eV, as often high as low. MgO's was about 3 eV too low, and that of an oxide of Al and Ti 1.5 eV too high. So a change in the barrier for electrons between insulators was no better than predicting none.", "caveats": ["By our own rule, a cell is partly crystallised if its cations' strongest Bragg peak is over half a perfect crystal's. Glassy ones have 0.15 to 0.4 of it, and some lie between.", "The hybrid's gaps of these glasses can miss those of real films by about 2 eV either way. Silica's is 9.9 eV against a measured 8.9 (Afanas'ev and Stesmans, 2000), and MgO's barriers on GaN are 2.3 eV for holes and 0.1 for electrons, against a measured 1.2 and 2.8 (Supardan and colleagues, 2019)."], "quench_ps": 13.8, "partly_crystallised": false, "strongest_bragg_peak_of_the_cations": 0.143, "barriers_ev": {"electrons": 2.771, "holes": 1.079}, "r2scan_gap_at_one_k_point_ev": 1.288, "largest_force_left_ev_angstrom": 0.178, "structure_from_learned_potential": {"lattice_angstrom": [[9.567, 5.524, 0.0], [-9.567, 5.524, 0.0], [0.0, 0.0, 46.58]], "sites_fractional": [["Ga", 0.0039, 0.5012, 0.6033], ["Ga", 0.1705, 0.832, 0.6005], ["Ga", 0.0058, 0.999, 0.6025], ["Ga", 0.1664, 0.3358, 0.6006], ["Ga", 0.3405, 0.6708, 0.6015], ["Ga", 0.3377, 0.1675, 0.6021], ["Ga", 0.499, 0.4971, 0.602], ["Ga", 0.6721, 0.8293, 0.6048], ["Ga", 0.5057, 1.0, 0.6025], ["Ga", 0.674, 0.3315, 0.605], ["Ga", 0.8359, 0.663, 0.6033], ["Ga", 0.8303, 0.1608, 0.6012], ["N", 0.1707, 0.665, 0.5879], ["N", 0.3391, 0.0008, 0.5885], ["N", 0.1695, 0.1682, 0.5887], ["N", 0.3337, 0.5004, 0.5879], ["N", 0.5097, 0.8359, 0.5887], ["N", 0.5071, 0.3333, 0.5897], ["N", 0.6687, 0.6628, 0.5892], ["N", 0.8369, 0.9959, 0.5891], ["N", 0.6688, 0.1672, 0.5882], ["N", 0.8358, 0.4981, 0.5891], ["N", 0.0017, 0.8313, 0.5887], ["N", 0.9959, 0.3308, 0.5886], ["Ga", 0.1669, 0.6659, 0.5464], ["Ga", 0.3347, 0.0004, 0.5466], ["Ga", 0.1669, 0.1666, 0.5466], ["Ga", 0.3336, 0.5003, 0.5462], ["Ga", 0.502, 0.8341, 0.5469], ["Ga", 0.5019, 0.3336, 0.5473], ["Ga", 0.6672, 0.6666, 0.5472], ["Ga", 0.8333, 0.9987, 0.547], ["Ga", 0.6668, 0.1674, 0.5466], ["Ga", 0.8332, 0.4994, 0.5472], ["Ga", 0.9996, 0.8327, 0.5467], ["Ga", 0.9989, 0.3333, 0.5466], ["N", 0.0, 0.5, 0.5329], ["N", 0.1667, 0.8333, 0.5329], ["N", 0.0, 0.0, 0.5329], ["N", 0.1667, 0.3333, 0.5329], ["N", 0.3333, 0.6667, 0.5329], ["N", 0.3333, 0.1667, 0.5329], ["N", 0.5, 0.5, 0.5329], ["N", 0.6667, 0.8333, 0.5329], ["N", 0.5, 0.0, 0.5329], ["N", 0.6667, 0.3333, 0.5329], ["N", 0.8333, 0.6667, 0.5329], ["N", 0.8333, 0.1667, 0.5329], ["Ga", 0.0, 0.5, 0.4908], ["Ga", 0.1667, 0.8333, 0.4908], ["Ga", 0.0, 0.0, 0.4908], ["Ga", 0.1667, 0.3333, 0.4908], ["Ga", 0.3333, 0.6667, 0.4908], ["Ga", 0.3333, 0.1667, 0.4908], ["Ga", 0.5, 0.5, 0.4908], ["Ga", 0.6667, 0.8333, 0.4908], ["Ga", 0.5, 0.0, 0.4908], ["Ga", 0.6667, 0.3333, 0.4908], ["Ga", 0.8333, 0.6667, 0.4908], ["Ga", 0.8333, 0.1667, 0.4908], ["N", 0.1667, 0.6667, 0.4771], ["N", 0.3333, 1.0, 0.4771], ["N", 0.1667, 0.1667, 0.4771], ["N", 0.3333, 0.5, 0.4771], ["N", 0.5, 0.8333, 0.4771], ["N", 0.5, 0.3333, 0.4771], ["N", 0.6667, 0.6667, 0.4771], ["N", 0.8333, 1.0, 0.4771], ["N", 0.6667, 0.1667, 0.4771], ["N", 0.8333, 0.5, 0.4771], ["N", 0.0, 0.8333, 0.4771], ["N", 1.0, 0.3333, 0.4771], ["Ga", 0.1667, 0.6667, 0.4351], ["Ga", 0.3333, 1.0, 0.4351], ["Ga", 0.1667, 0.1667, 0.4351], ["Ga", 0.3333, 0.5, 0.4351], ["Ga", 0.5, 0.8333, 0.4351], ["Ga", 0.5, 0.3333, 0.4351], ["Ga", 0.6667, 0.6667, 0.4351], ["Ga", 0.8333, 1.0, 0.4351], ["Ga", 0.6667, 0.1667, 0.4351], ["Ga", 0.8333, 0.5, 0.4351], ["Ga", 0.0, 0.8333, 0.4351], ["Ga", 1.0, 0.3333, 0.4351], ["N", 0.0, 0.5, 0.4213], ["N", 0.1667, 0.8333, 0.4213], ["N", 0.0, 0.0, 0.4213], ["N", 0.1667, 0.3333, 0.4213], ["N", 0.3333, 0.6667, 0.4213], ["N", 0.3333, 0.1667, 0.4213], ["N", 0.5, 0.5, 0.4213], ["N", 0.6667, 0.8333, 0.4213], ["N", 0.5, 0.0, 0.4213], ["N", 0.6667, 0.3333, 0.4213], ["N", 0.8333, 0.6667, 0.4213], ["N", 0.8333, 0.1667, 0.4213], ["Ga", 0.0, 0.5, 0.3793], ["Ga", 0.1667, 0.8333, 0.3793], ["Ga", 0.0, 0.0, 0.3793], ["Ga", 0.1667, 0.3333, 0.3793], ["Ga", 0.3333, 0.6667, 0.3793], ["Ga", 0.3333, 0.1667, 0.3793], ["Ga", 0.5, 0.5, 0.3793], ["Ga", 0.6667, 0.8333, 0.3793], ["Ga", 0.5, 0.0, 0.3793], ["Ga", 0.6667, 0.3333, 0.3793], ["Ga", 0.8333, 0.6667, 0.3793], ["Ga", 0.8333, 0.1667, 0.3793], ["N", 0.1667, 0.6667, 0.3656], ["N", 0.3333, 1.0, 0.3656], ["N", 0.1667, 0.1667, 0.3656], ["N", 0.3333, 0.5, 0.3656], ["N", 0.5, 0.8333, 0.3656], ["N", 0.5, 0.3333, 0.3656], ["N", 0.6667, 0.6667, 0.3656], ["N", 0.8333, 1.0, 0.3656], ["N", 0.6667, 0.1667, 0.3656], ["N", 0.8333, 0.5, 0.3656], ["N", 0.0, 0.8333, 0.3656], ["N", 1.0, 0.3333, 0.3656], ["H", 0.3333, 1.0, 0.3437], ["H", 0.1667, 0.1667, 0.3437], ["H", 0.3333, 0.5, 0.3437], ["H", 0.5, 0.8333, 0.3437], ["H", 0.6667, 0.6667, 0.3437], ["H", 0.6667, 0.1667, 0.3437], ["H", 0.8333, 0.5, 0.3437], ["H", 0.0, 0.8333, 0.3437], ["H", 1.0, 0.3333, 0.3437], ["Ga", 0.9906, 0.501, 0.996], ["Ga", 0.1665, 0.8306, 0.0025], ["Ga", 0.9919, 0.0074, 0.0005], ["Ga", 0.1652, 0.3356, 0.9993], ["Ga", 0.3276, 0.6644, 0.0082], ["Ga", 0.317, 0.1509, 0.9987], ["Ga", 0.4937, 0.4949, 0.9993], ["Ga", 0.6568, 0.8258, 0.0012], ["Ga", 0.5043, 0.0006, 0.0004], ["Ga", 0.6614, 0.3274, 0.9992], ["Ga", 0.8258, 0.6623, 0.9983], ["Ga", 0.8379, 0.1621, 0.0005], ["N", 0.1588, 0.6604, 0.0146], ["N", 0.3369, 0.9987, 0.0141], ["N", 0.1606, 0.1675, 0.0138], ["N", 0.3317, 0.4995, 0.0147], ["N", 0.4939, 0.8313, 0.0153], ["N", 0.4875, 0.3237, 0.0119], ["N", 0.659, 0.6603, 0.0132], ["N", 0.822, 0.9889, 0.0157], ["N", 0.6715, 0.1644, 0.0139], ["N", 0.8254, 0.4972, 0.0133], ["N", 0.9955, 0.8354, 0.0118], ["N", 0.9997, 0.3385, 0.012], ["Ga", 0.1634, 0.665, 0.0568], ["Ga", 0.3348, 0.0009, 0.0559], ["Ga", 0.1663, 0.1667, 0.0558], ["Ga", 0.3336, 0.4982, 0.0568], ["Ga", 0.501, 0.8349, 0.0571], ["Ga", 0.4984, 0.3317, 0.0547], ["Ga", 0.6661, 0.6655, 0.0554], ["Ga", 0.8323, 0.9989, 0.0567], ["Ga", 0.6681, 0.167, 0.0557], ["Ga", 0.8325, 0.4995, 0.055], ["Ga", 0.9981, 0.8335, 0.0551], ["Ga", 0.0002, 0.3351, 0.0547], ["N", 0.0, 0.5, 0.0695], ["N", 0.1667, 0.8333, 0.0695], ["N", 0.0, 0.0, 0.0695], ["N", 0.1667, 0.3333, 0.0695], ["N", 0.3333, 0.6667, 0.0695], ["N", 0.3333, 0.1667, 0.0695], ["N", 0.5, 0.5, 0.0695], ["N", 0.6667, 0.8333, 0.0695], ["N", 0.5, 0.0, 0.0695], ["N", 0.6667, 0.3333, 0.0695], ["N", 0.8333, 0.6667, 0.0695], ["N", 0.8333, 0.1667, 0.0695], ["Ga", 0.0, 0.5, 0.1115], ["Ga", 0.1667, 0.8333, 0.1115], ["Ga", 0.0, 0.0, 0.1115], ["Ga", 0.1667, 0.3333, 0.1115], ["Ga", 0.3333, 0.6667, 0.1115], ["Ga", 0.3333, 0.1667, 0.1115], ["Ga", 0.5, 0.5, 0.1115], ["Ga", 0.6667, 0.8333, 0.1115], ["Ga", 0.5, 0.0, 0.1115], ["Ga", 0.6667, 0.3333, 0.1115], ["Ga", 0.8333, 0.6667, 0.1115], ["Ga", 0.8333, 0.1667, 0.1115], ["N", 0.1667, 0.6667, 0.1253], ["N", 0.3333, 1.0, 0.1253], ["N", 0.1667, 0.1667, 0.1253], ["N", 0.3333, 0.5, 0.1253], ["N", 0.5, 0.8333, 0.1253], ["N", 0.5, 0.3333, 0.1253], ["N", 0.6667, 0.6667, 0.1253], ["N", 0.8333, 1.0, 0.1253], ["N", 0.6667, 0.1667, 0.1253], ["N", 0.8333, 0.5, 0.1253], ["N", 0.0, 0.8333, 0.1253], ["N", 1.0, 0.3333, 0.1253], ["Ga", 0.1667, 0.6667, 0.1673], ["Ga", 0.3333, 1.0, 0.1673], ["Ga", 0.1667, 0.1667, 0.1673], ["Ga", 0.3333, 0.5, 0.1673], ["Ga", 0.5, 0.8333, 0.1673], ["Ga", 0.5, 0.3333, 0.1673], ["Ga", 0.6667, 0.6667, 0.1673], ["Ga", 0.8333, 1.0, 0.1673], ["Ga", 0.6667, 0.1667, 0.1673], ["Ga", 0.8333, 0.5, 0.1673], ["Ga", 0.0, 0.8333, 0.1673], ["Ga", 1.0, 0.3333, 0.1673], ["N", 0.0, 0.5, 0.181], ["N", 0.1667, 0.8333, 0.181], ["N", 0.0, 0.0, 0.181], ["N", 0.1667, 0.3333, 0.181], ["N", 0.3333, 0.6667, 0.181], ["N", 0.3333, 0.1667, 0.181], ["N", 0.5, 0.5, 0.181], ["N", 0.6667, 0.8333, 0.181], ["N", 0.5, 0.0, 0.181], ["N", 0.6667, 0.3333, 0.181], ["N", 0.8333, 0.6667, 0.181], ["N", 0.8333, 0.1667, 0.181], ["Ga", 0.0, 0.5, 0.223], ["Ga", 0.1667, 0.8333, 0.223], ["Ga", 0.0, 0.0, 0.223], ["Ga", 0.1667, 0.3333, 0.223], ["Ga", 0.3333, 0.6667, 0.223], ["Ga", 0.3333, 0.1667, 0.223], ["Ga", 0.5, 0.5, 0.223], ["Ga", 0.6667, 0.8333, 0.223], ["Ga", 0.5, 0.0, 0.223], ["Ga", 0.6667, 0.3333, 0.223], ["Ga", 0.8333, 0.6667, 0.223], ["Ga", 0.8333, 0.1667, 0.223], ["N", 0.1667, 0.6667, 0.2368], ["N", 0.3333, 1.0, 0.2368], ["N", 0.1667, 0.1667, 0.2368], ["N", 0.3333, 0.5, 0.2368], ["N", 0.5, 0.8333, 0.2368], ["N", 0.5, 0.3333, 0.2368], ["N", 0.6667, 0.6667, 0.2368], ["N", 0.8333, 1.0, 0.2368], ["N", 0.6667, 0.1667, 0.2368], ["N", 0.8333, 0.5, 0.2368], ["N", 0.0, 0.8333, 0.2368], ["N", 1.0, 0.3333, 0.2368], ["H", 0.3333, 1.0, 0.2587], ["H", 0.1667, 0.1667, 0.2587], ["H", 0.3333, 0.5, 0.2587], ["H", 0.5, 0.8333, 0.2587], ["H", 0.6667, 0.6667, 0.2587], ["H", 0.6667, 0.1667, 0.2587], ["H", 0.8333, 0.5, 0.2587], ["H", 0.0, 0.8333, 0.2587], ["H", 1.0, 0.3333, 0.2587], ["O", 0.1463, 0.6522, 0.8572], ["O", 0.2915, 0.8635, 0.6938], ["O", 0.6134, 0.4238, 0.6821], ["O", 0.7081, 0.5689, 0.8465], ["B", 0.3375, 0.3863, 0.9486], ["B", 0.0843, 0.9451, 0.8517], ["B", 0.9398, 0.1596, 0.9399], ["O", 0.757, 0.3011, 0.9003], ["Sc", 0.603, 0.2336, 0.6841], ["Sc", 0.2127, 0.9895, 0.6653], ["B", 0.1723, 0.3385, 0.747], ["O", 0.6678, 0.082, 0.6846], ["Sc", 0.0879, 0.4552, 0.7117], ["Sc", 0.5702, 0.909, 0.8436], ["B", 0.1865, 0.3845, 0.6656], ["O", 0.4024, 0.9913, 0.789], ["O", 0.8636, 0.2211, 0.9304], ["Sc", 0.7508, 0.7444, 0.8714], ["O", 0.3279, 0.5246, 0.8597], ["O", 0.8662, 0.9915, 0.6953], ["Sc", 0.5429, 0.4042, 0.8158], ["O", 0.5112, 0.1164, 0.7253], ["O", 0.014, 0.9964, 0.643], ["B", 0.9459, 0.8546, 0.7737], ["B", 0.4446, 0.2831, 0.9171], ["Sc", 0.7022, 0.8248, 0.7198], ["Sc", 0.1175, 0.4579, 0.8535], ["O", 0.5048, 0.2868, 0.8524], ["O", 0.2194, 0.0639, 0.9637], ["O", 0.6148, 0.8167, 0.9626], ["Sc", 0.2424, 0.114, 0.7739], ["O", 0.8859, 0.4911, 0.7492], ["O", 0.4844, 0.5189, 0.7917], ["B", 0.6083, 0.519, 0.703], ["O", 0.9828, 0.5414, 0.9588], ["O", 0.964, 0.2859, 0.6886], ["Sc", 0.9551, 0.6674, 0.9339], ["O", 0.5404, 0.6078, 0.8883], ["O", 0.8068, 0.614, 0.9016], ["O", 0.1949, 0.7855, 0.7679], ["Sc", 0.1968, 0.6871, 0.663], ["B", 0.1718, 0.9325, 0.9516], ["O", 0.6237, 0.6989, 0.7535], ["O", 0.0545, 0.6132, 0.6992], ["Sc", 0.1606, 0.0932, 0.9113], ["B", 0.6723, 0.0693, 0.6547], ["O", 0.3756, 0.1555, 0.6935], ["Sc", 0.6101, 0.1738, 0.9298], ["O", 0.2529, 0.7228, 0.8111], ["O", 0.5465, 0.9952, 0.9613], ["O", 0.558, 0.7041, 0.8424], ["O", 0.3355, 0.1687, 0.6414], ["O", 0.3942, 0.215, 0.8017], ["B", 0.3812, 0.099, 0.7198], ["O", 0.1114, 0.0427, 0.8723], ["O", 0.0166, 0.536, 0.6425], ["O", 0.7763, 0.2486, 0.7503], ["O", 0.1898, 0.8401, 0.6397], ["O", 0.7492, 0.8171, 0.9137], ["Sc", 0.4932, 0.6593, 0.6639], ["Sc", 0.3968, 0.0835, 0.8329], ["B", 0.7017, 0.2218, 0.8318], ["O", 0.9223, 0.1204, 0.9691], ["Sc", 0.981, 0.1432, 0.665], ["O", 0.0898, 0.8951, 0.9276], ["O", 0.7328, 0.4841, 0.7947], ["O", 0.6334, 0.2821, 0.9621], ["O", 0.3626, 0.7003, 0.6407], ["O", 0.714, 0.1988, 0.8031], ["O", 0.2255, 0.5117, 0.6781], ["O", 0.6171, 0.9072, 0.8019], ["O", 0.1229, 0.3371, 0.6393], ["B", 0.8071, 0.3673, 0.7351], ["O", 0.3311, 0.3038, 0.9251], ["O", 0.9435, 0.7881, 0.7483], ["Sc", 0.6111, 0.0445, 0.7723], ["O", 0.5304, 0.78, 0.6987], ["O", 0.0441, 0.98, 0.7821], ["O", 0.4563, 0.4857, 0.6407], ["O", 0.0328, 0.2704, 0.7416], ["O", 0.6059, 0.4674, 0.733], ["B", 0.5956, 0.9135, 0.949], ["Sc", 0.1098, 0.8009, 0.7208], ["Sc", 0.4443, 0.5017, 0.7475], ["O", 0.8031, 0.6603, 0.9591], ["Sc", 0.8786, 0.6582, 0.8225], ["O", 0.0155, 0.1277, 0.9231], ["O", 0.5464, 0.024, 0.6418], ["O", 0.3735, 0.8627, 0.8507], ["Sc", 0.4843, 0.9204, 0.7106], ["O", 0.7128, 0.9248, 0.8746], ["O", 0.679, 0.7985, 0.6442], ["B", 0.4653, 0.6033, 0.8637], ["O", 0.7267, 0.6674, 0.6984], ["O", 0.1884, 0.9572, 0.8341], ["O", 0.8444, 0.6574, 0.6434], ["Sc", 0.684, 0.4085, 0.8745], ["O", 0.4702, 0.4863, 0.9587], ["O", 0.0432, 0.8695, 0.6897], ["Sc", 0.7686, 0.5903, 0.7578], ["O", 0.4151, 0.149, 0.9154], ["B", 0.1488, 0.7062, 0.7932], ["Sc", 0.8445, 0.1501, 0.7194], ["Sc", 0.8845, 0.3955, 0.7941], ["O", 0.691, 0.9825, 0.7395], ["O", 0.6024, 0.1091, 0.8471], ["O", 0.4707, 0.5093, 0.6998], ["Sc", 0.6152, 0.7265, 0.7964], ["O", 0.1843, 0.827, 0.9637], ["O", 0.0301, 0.3925, 0.8157], ["O", 0.6287, 0.9488, 0.9203], ["O", 0.7101, 0.328, 0.6447], ["O", 0.5723, 0.3939, 0.9131], ["B", 0.2537, 0.7459, 0.8413], ["O", 0.2441, 0.482, 0.7409], ["O", 0.8286, 0.7652, 0.7921], ["Sc", 0.8522, 0.5048, 0.6662], ["O", 0.7998, 0.1116, 0.6413], ["O", 0.2666, 0.0272, 0.7369], ["O", 0.4266, 0.8639, 0.7519], ["Sc", 0.6473, 0.6037, 0.9267], ["O", 0.9469, 0.827, 0.8499], ["O", 0.2182, 0.358, 0.9616], ["O", 0.782, 0.3563, 0.8411], ["O", 0.011, 0.6272, 0.7987], ["O", 0.9919, 0.3546, 0.8874], ["O", 0.2, 0.283, 0.6806], ["B", 0.8799, 0.2964, 0.9039], ["Sc", 0.8601, 0.8172, 0.6669], ["B", 0.7002, 0.8993, 0.9032], ["O", 0.7834, 0.3619, 0.706], ["Sc", 0.4, 0.3348, 0.6697], ["B", 0.3422, 0.8817, 0.7703], ["O", 0.2567, 0.2874, 0.7558]]}, "structure_after_r2scan": {"lattice_angstrom": [[9.567, 5.524, 0.0], [-9.567, 5.524, 0.0], [0.0, 0.0, 46.58]], "sites_fractional": [["Ga", 0.0046, 0.5036, 0.604], ["Ga", 0.1714, 0.8333, 0.6014], ["Ga", 0.0034, 0.0005, 0.603], ["Ga", 0.1651, 0.335, 0.6014], ["Ga", 0.3402, 0.6715, 0.6016], ["Ga", 0.3378, 0.1668, 0.6028], ["Ga", 0.4986, 0.497, 0.6024], ["Ga", 0.6708, 0.8292, 0.6054], ["Ga", 0.5059, 0.0006, 0.6021], ["Ga", 0.6734, 0.3333, 0.6026], ["Ga", 0.8361, 0.6661, 0.6025], ["Ga", 0.828, 0.163, 0.6023], ["N", 0.1709, 0.6664, 0.5882], ["N", 0.3389, 0.0014, 0.5885], ["N", 0.1696, 0.1685, 0.5893], ["N", 0.3328, 0.5, 0.5884], ["N", 0.5091, 0.8355, 0.5887], ["N", 0.5045, 0.3333, 0.5893], ["N", 0.6673, 0.6632, 0.5891], ["N", 0.8347, 0.9981, 0.5897], ["N", 0.6683, 0.1669, 0.5874], ["N", 0.839, 0.5025, 0.5885], ["N", 0.0034, 0.8347, 0.5889], ["N", 0.9956, 0.3321, 0.5892], ["Ga", 0.1669, 0.6662, 0.5467], ["Ga", 0.3346, 0.0005, 0.5468], ["Ga", 0.167, 0.1667, 0.5471], ["Ga", 0.3333, 0.5002, 0.5466], ["Ga", 0.5021, 0.8341, 0.547], ["Ga", 0.501, 0.3335, 0.5472], ["Ga", 0.6668, 0.6666, 0.5472], ["Ga", 0.8328, 0.9991, 0.5474], ["Ga", 0.6669, 0.1669, 0.5463], ["Ga", 0.8343, 0.5005, 0.547], ["Ga", 0.0002, 0.8334, 0.5469], ["Ga", 0.9986, 0.3335, 0.5471], ["N", 0.0, 0.5, 0.5329], ["N", 0.1667, 0.8333, 0.5329], ["N", 0.0, 0.0, 0.5329], ["N", 0.1667, 0.3333, 0.5329], ["N", 0.3333, 0.6667, 0.5329], ["N", 0.3333, 0.1667, 0.5329], ["N", 0.5, 0.5, 0.5329], ["N", 0.6667, 0.8333, 0.5329], ["N", 0.5, 0.0, 0.5329], ["N", 0.6667, 0.3333, 0.5329], ["N", 0.8333, 0.6667, 0.5329], ["N", 0.8333, 0.1667, 0.5329], ["Ga", 0.0, 0.5, 0.4908], ["Ga", 0.1667, 0.8333, 0.4908], ["Ga", 0.0, 0.0, 0.4908], ["Ga", 0.1667, 0.3333, 0.4908], ["Ga", 0.3333, 0.6667, 0.4908], ["Ga", 0.3333, 0.1667, 0.4908], ["Ga", 0.5, 0.5, 0.4908], ["Ga", 0.6667, 0.8333, 0.4908], ["Ga", 0.5, 0.0, 0.4908], ["Ga", 0.6667, 0.3333, 0.4908], ["Ga", 0.8333, 0.6667, 0.4908], ["Ga", 0.8333, 0.1667, 0.4908], ["N", 0.1667, 0.6667, 0.4771], ["N", 0.3333, 1.0, 0.4771], ["N", 0.1667, 0.1667, 0.4771], ["N", 0.3333, 0.5, 0.4771], ["N", 0.5, 0.8333, 0.4771], ["N", 0.5, 0.3333, 0.4771], ["N", 0.6667, 0.6667, 0.4771], ["N", 0.8333, 1.0, 0.4771], ["N", 0.6667, 0.1667, 0.4771], ["N", 0.8333, 0.5, 0.4771], ["N", 0.0, 0.8333, 0.4771], ["N", 1.0, 0.3333, 0.4771], ["Ga", 0.1667, 0.6667, 0.4351], ["Ga", 0.3333, 1.0, 0.4351], ["Ga", 0.1667, 0.1667, 0.4351], ["Ga", 0.3333, 0.5, 0.4351], ["Ga", 0.5, 0.8333, 0.4351], ["Ga", 0.5, 0.3333, 0.4351], ["Ga", 0.6667, 0.6667, 0.4351], ["Ga", 0.8333, 1.0, 0.4351], ["Ga", 0.6667, 0.1667, 0.4351], ["Ga", 0.8333, 0.5, 0.4351], ["Ga", 0.0, 0.8333, 0.4351], ["Ga", 1.0, 0.3333, 0.4351], ["N", 0.0, 0.5, 0.4213], ["N", 0.1667, 0.8333, 0.4213], ["N", 0.0, 0.0, 0.4213], ["N", 0.1667, 0.3333, 0.4213], ["N", 0.3333, 0.6667, 0.4213], ["N", 0.3333, 0.1667, 0.4213], ["N", 0.5, 0.5, 0.4213], ["N", 0.6667, 0.8333, 0.4213], ["N", 0.5, 0.0, 0.4213], ["N", 0.6667, 0.3333, 0.4213], ["N", 0.8333, 0.6667, 0.4213], ["N", 0.8333, 0.1667, 0.4213], ["Ga", 0.0, 0.5, 0.3793], ["Ga", 0.1667, 0.8333, 0.3793], ["Ga", 0.0, 0.0, 0.3793], ["Ga", 0.1667, 0.3333, 0.3793], ["Ga", 0.3333, 0.6667, 0.3793], ["Ga", 0.3333, 0.1667, 0.3793], ["Ga", 0.5, 0.5, 0.3793], ["Ga", 0.6667, 0.8333, 0.3793], ["Ga", 0.5, 0.0, 0.3793], ["Ga", 0.6667, 0.3333, 0.3793], ["Ga", 0.8333, 0.6667, 0.3793], ["Ga", 0.8333, 0.1667, 0.3793], ["N", 0.1667, 0.6667, 0.3656], ["N", 0.3333, 1.0, 0.3656], ["N", 0.1667, 0.1667, 0.3656], ["N", 0.3333, 0.5, 0.3656], ["N", 0.5, 0.8333, 0.3656], ["N", 0.5, 0.3333, 0.3656], ["N", 0.6667, 0.6667, 0.3656], ["N", 0.8333, 1.0, 0.3656], ["N", 0.6667, 0.1667, 0.3656], ["N", 0.8333, 0.5, 0.3656], ["N", 0.0, 0.8333, 0.3656], ["N", 1.0, 0.3333, 0.3656], ["H", 0.3333, 1.0, 0.3437], ["H", 0.1667, 0.1667, 0.3437], ["H", 0.3333, 0.5, 0.3437], ["H", 0.5, 0.8333, 0.3437], ["H", 0.6667, 0.6667, 0.3437], ["H", 0.6667, 0.1667, 0.3437], ["H", 0.8333, 0.5, 0.3437], ["H", 0.0, 0.8333, 0.3437], ["H", 1.0, 0.3333, 0.3437], ["Ga", 0.992, 0.5035, 0.9953], ["Ga", 0.1665, 0.8331, 0.0025], ["Ga", 0.9927, 0.0104, 0.9999], ["Ga", 0.1687, 0.3378, 0.9986], ["Ga", 0.3288, 0.666, 0.0077], ["Ga", 0.3214, 0.1549, 0.9983], ["Ga", 0.4971, 0.4994, 0.9994], ["Ga", 0.6581, 0.8285, 0.0005], ["Ga", 0.5055, 0.003, 0.0006], ["Ga", 0.664, 0.3296, 0.9988], ["Ga", 0.8299, 0.6677, 0.9983], ["Ga", 0.8421, 0.1645, 0.9994], ["N", 0.1602, 0.6632, 0.0143], ["N", 0.3376, 0.0006, 0.014], ["N", 0.1634, 0.169, 0.0133], ["N", 0.3336, 0.5016, 0.0148], ["N", 0.4954, 0.8329, 0.0152], ["N", 0.4907, 0.3271, 0.0117], ["N", 0.6621, 0.6645, 0.0132], ["N", 0.8231, 0.9918, 0.0153], ["N", 0.6745, 0.1666, 0.0136], ["N", 0.8274, 0.5004, 0.013], ["N", 0.998, 0.8401, 0.0123], ["N", 0.0023, 0.3405, 0.0115], ["Ga", 0.1635, 0.6652, 0.0565], ["Ga", 0.3349, 0.0012, 0.0558], ["Ga", 0.1665, 0.167, 0.0554], ["Ga", 0.3336, 0.4984, 0.0566], ["Ga", 0.5011, 0.835, 0.0569], ["Ga", 0.4988, 0.332, 0.0546], ["Ga", 0.6665, 0.6662, 0.0553], ["Ga", 0.8322, 0.9992, 0.0564], ["Ga", 0.6688, 0.1674, 0.0554], ["Ga", 0.8326, 0.4999, 0.0547], ["Ga", 0.9983, 0.8343, 0.0551], ["Ga", 0.0005, 0.3353, 0.0544], ["N", 0.0, 0.5, 0.0695], ["N", 0.1667, 0.8333, 0.0695], ["N", 0.0, 0.0, 0.0695], ["N", 0.1667, 0.3333, 0.0695], ["N", 0.3333, 0.6667, 0.0695], ["N", 0.3333, 0.1667, 0.0695], ["N", 0.5, 0.5, 0.0695], ["N", 0.6667, 0.8333, 0.0695], ["N", 0.5, 0.0, 0.0695], ["N", 0.6667, 0.3333, 0.0695], ["N", 0.8333, 0.6667, 0.0695], ["N", 0.8333, 0.1667, 0.0695], ["Ga", 0.0, 0.5, 0.1115], ["Ga", 0.1667, 0.8333, 0.1115], ["Ga", 0.0, 0.0, 0.1115], ["Ga", 0.1667, 0.3333, 0.1115], ["Ga", 0.3333, 0.6667, 0.1115], ["Ga", 0.3333, 0.1667, 0.1115], ["Ga", 0.5, 0.5, 0.1115], ["Ga", 0.6667, 0.8333, 0.1115], ["Ga", 0.5, 0.0, 0.1115], ["Ga", 0.6667, 0.3333, 0.1115], ["Ga", 0.8333, 0.6667, 0.1115], ["Ga", 0.8333, 0.1667, 0.1115], ["N", 0.1667, 0.6667, 0.1253], ["N", 0.3333, 1.0, 0.1253], ["N", 0.1667, 0.1667, 0.1253], ["N", 0.3333, 0.5, 0.1253], ["N", 0.5, 0.8333, 0.1253], ["N", 0.5, 0.3333, 0.1253], ["N", 0.6667, 0.6667, 0.1253], ["N", 0.8333, 1.0, 0.1253], ["N", 0.6667, 0.1667, 0.1253], ["N", 0.8333, 0.5, 0.1253], ["N", 0.0, 0.8333, 0.1253], ["N", 1.0, 0.3333, 0.1253], ["Ga", 0.1667, 0.6667, 0.1673], ["Ga", 0.3333, 1.0, 0.1673], ["Ga", 0.1667, 0.1667, 0.1673], ["Ga", 0.3333, 0.5, 0.1673], ["Ga", 0.5, 0.8333, 0.1673], ["Ga", 0.5, 0.3333, 0.1673], ["Ga", 0.6667, 0.6667, 0.1673], ["Ga", 0.8333, 1.0, 0.1673], ["Ga", 0.6667, 0.1667, 0.1673], ["Ga", 0.8333, 0.5, 0.1673], ["Ga", 0.0, 0.8333, 0.1673], ["Ga", 1.0, 0.3333, 0.1673], ["N", 0.0, 0.5, 0.181], ["N", 0.1667, 0.8333, 0.181], ["N", 0.0, 0.0, 0.181], ["N", 0.1667, 0.3333, 0.181], ["N", 0.3333, 0.6667, 0.181], ["N", 0.3333, 0.1667, 0.181], ["N", 0.5, 0.5, 0.181], ["N", 0.6667, 0.8333, 0.181], ["N", 0.5, 0.0, 0.181], ["N", 0.6667, 0.3333, 0.181], ["N", 0.8333, 0.6667, 0.181], ["N", 0.8333, 0.1667, 0.181], ["Ga", 0.0, 0.5, 0.223], ["Ga", 0.1667, 0.8333, 0.223], ["Ga", 0.0, 0.0, 0.223], ["Ga", 0.1667, 0.3333, 0.223], ["Ga", 0.3333, 0.6667, 0.223], ["Ga", 0.3333, 0.1667, 0.223], ["Ga", 0.5, 0.5, 0.223], ["Ga", 0.6667, 0.8333, 0.223], ["Ga", 0.5, 0.0, 0.223], ["Ga", 0.6667, 0.3333, 0.223], ["Ga", 0.8333, 0.6667, 0.223], ["Ga", 0.8333, 0.1667, 0.223], ["N", 0.1667, 0.6667, 0.2368], ["N", 0.3333, 1.0, 0.2368], ["N", 0.1667, 0.1667, 0.2368], ["N", 0.3333, 0.5, 0.2368], ["N", 0.5, 0.8333, 0.2368], ["N", 0.5, 0.3333, 0.2368], ["N", 0.6667, 0.6667, 0.2368], ["N", 0.8333, 1.0, 0.2368], ["N", 0.6667, 0.1667, 0.2368], ["N", 0.8333, 0.5, 0.2368], ["N", 0.0, 0.8333, 0.2368], ["N", 1.0, 0.3333, 0.2368], ["H", 0.3333, 1.0, 0.2587], ["H", 0.1667, 0.1667, 0.2587], ["H", 0.3333, 0.5, 0.2587], ["H", 0.5, 0.8333, 0.2587], ["H", 0.6667, 0.6667, 0.2587], ["H", 0.6667, 0.1667, 0.2587], ["H", 0.8333, 0.5, 0.2587], ["H", 0.0, 0.8333, 0.2587], ["H", 1.0, 0.3333, 0.2587], ["O", 0.1562, 0.687, 0.8664], ["O", 0.3125, 0.8863, 0.6932], ["O", 0.6297, 0.4272, 0.6826], ["O", 0.7402, 0.6043, 0.8482], ["B", 0.3515, 0.4032, 0.9487], ["B", 0.1154, 0.9768, 0.8485], ["B", 0.957, 0.1656, 0.9392], ["O", 0.7686, 0.3122, 0.9015], ["Sc", 0.6395, 0.2676, 0.7047], ["Sc", 0.2389, 0.9896, 0.6677], ["B", 0.1984, 0.3275, 0.7533], ["O", 0.6559, 0.1102, 0.6848], ["Sc", 0.1282, 0.46, 0.7145], ["Sc", 0.5597, 0.9216, 0.8427], ["B", 0.1985, 0.3773, 0.6654], ["O", 0.4053, 0.9988, 0.7861], ["O", 0.8768, 0.2246, 0.9305], ["Sc", 0.7688, 0.7782, 0.8714], ["O", 0.347, 0.5626, 0.8632], ["O", 0.8694, 0.9897, 0.6972], ["Sc", 0.5732, 0.4266, 0.8192], ["O", 0.5119, 0.1173, 0.7339], ["O", 0.9988, 0.9981, 0.6432], ["B", 0.9596, 0.8763, 0.7723], ["B", 0.4696, 0.3125, 0.917], ["Sc", 0.7008, 0.8236, 0.72], ["Sc", 0.1394, 0.497, 0.8587], ["O", 0.5223, 0.3287, 0.8597], ["O", 0.2413, 0.0772, 0.9617], ["O", 0.6195, 0.8251, 0.9616], ["Sc", 0.2656, 0.0949, 0.7829], ["O", 0.9148, 0.4979, 0.7554], ["O", 0.5053, 0.5292, 0.7947], ["B", 0.6235, 0.5224, 0.7035], ["O", 0.9855, 0.544, 0.9582], ["O", 0.9781, 0.2827, 0.6951], ["Sc", 0.9734, 0.6845, 0.9345], ["O", 0.564, 0.6354, 0.889], ["O", 0.8269, 0.6439, 0.903], ["O", 0.2094, 0.7755, 0.7735], ["Sc", 0.2028, 0.684, 0.6642], ["B", 0.1815, 0.9433, 0.9504], ["O", 0.6336, 0.6917, 0.7536], ["O", 0.1242, 0.6331, 0.7066], ["Sc", 0.1926, 0.115, 0.9112], ["B", 0.6654, 0.0913, 0.6551], ["O", 0.3956, 0.1683, 0.6991], ["Sc", 0.6178, 0.177, 0.9293], ["O", 0.2741, 0.7507, 0.8209], ["O", 0.5398, 0.9957, 0.9615], ["O", 0.5741, 0.726, 0.8429], ["O", 0.3399, 0.1643, 0.6423], ["O", 0.4281, 0.2298, 0.809], ["B", 0.3833, 0.0993, 0.7247], ["O", 0.1938, 0.0722, 0.87], ["O", 0.0241, 0.5406, 0.6435], ["O", 0.7812, 0.2607, 0.7387], ["O", 0.1974, 0.84, 0.6402], ["O", 0.7675, 0.8525, 0.9129], ["Sc", 0.4943, 0.6557, 0.6642], ["Sc", 0.4018, 0.1243, 0.8457], ["B", 0.7006, 0.2355, 0.8277], ["O", 0.9358, 0.1226, 0.9685], ["Sc", 0.972, 0.1447, 0.6658], ["O", 0.1124, 0.9136, 0.9249], ["O", 0.7615, 0.5236, 0.796], ["O", 0.6398, 0.2851, 0.9617], ["O", 0.3643, 0.6969, 0.6407], ["O", 0.7355, 0.222, 0.7998], ["O", 0.2418, 0.5061, 0.6777], ["O", 0.6088, 0.9147, 0.8018], ["O", 0.1213, 0.331, 0.6403], ["B", 0.8531, 0.4036, 0.7339], ["O", 0.3513, 0.3264, 0.9247], ["O", 0.9602, 0.7951, 0.7494], ["Sc", 0.6105, 0.055, 0.7717], ["O", 0.5366, 0.7886, 0.6978], ["O", 0.0569, 0.0043, 0.7785], ["O", 0.4607, 0.4808, 0.6414], ["O", 0.0577, 0.2625, 0.7494], ["O", 0.6257, 0.4571, 0.7334], ["B", 0.5949, 0.9207, 0.9488], ["Sc", 0.1293, 0.8081, 0.7224], ["Sc", 0.4616, 0.4869, 0.7502], ["O", 0.8226, 0.6862, 0.9595], ["Sc", 0.899, 0.7072, 0.8217], ["O", 0.0386, 0.1412, 0.9222], ["O", 0.5434, 0.0223, 0.6409], ["O", 0.3774, 0.9045, 0.8592], ["Sc", 0.4982, 0.9339, 0.7098], ["O", 0.712, 0.9489, 0.874], ["O", 0.6776, 0.7943, 0.6445], ["B", 0.4859, 0.6327, 0.8652], ["O", 0.7383, 0.6699, 0.7004], ["O", 0.1949, 0.9836, 0.8252], ["O", 0.8483, 0.6648, 0.6423], ["Sc", 0.7115, 0.443, 0.8772], ["O", 0.4813, 0.5053, 0.9592], ["O", 0.0556, 0.861, 0.6893], ["Sc", 0.7862, 0.6031, 0.7571], ["O", 0.438, 0.177, 0.9133], ["B", 0.1721, 0.7258, 0.8013], ["Sc", 0.8838, 0.1481, 0.7266], ["Sc", 0.906, 0.4323, 0.8007], ["O", 0.6981, 0.9875, 0.7409], ["O", 0.5969, 0.1239, 0.8422], ["O", 0.4864, 0.5093, 0.7019], ["Sc", 0.6225, 0.7401, 0.7954], ["O", 0.1723, 0.8283, 0.9634], ["O", 0.0492, 0.4257, 0.8224], ["O", 0.6276, 0.9629, 0.9204], ["O", 0.7171, 0.3364, 0.6403], ["O", 0.5966, 0.4251, 0.9156], ["B", 0.263, 0.7813, 0.8506], ["O", 0.2699, 0.4696, 0.7446], ["O", 0.84, 0.7992, 0.7911], ["Sc", 0.838, 0.498, 0.6624], ["O", 0.7975, 0.1284, 0.6432], ["O", 0.2635, 0.0187, 0.7394], ["O", 0.429, 0.8598, 0.7508], ["Sc", 0.6675, 0.6352, 0.9274], ["O", 0.9732, 0.8777, 0.8512], ["O", 0.2286, 0.3669, 0.9612], ["O", 0.7695, 0.3684, 0.839], ["O", 0.0338, 0.6558, 0.8075], ["O", 0.01, 0.3848, 0.8913], ["O", 0.2121, 0.2769, 0.6799], ["B", 0.894, 0.3129, 0.9061], ["Sc", 0.8722, 0.8212, 0.6678], ["B", 0.7062, 0.9239, 0.9025], ["O", 0.8444, 0.4403, 0.7061], ["Sc", 0.416, 0.3286, 0.6705], ["B", 0.3503, 0.8795, 0.7702], ["O", 0.2856, 0.2795, 0.762]]}, "definitions": "The barrier for holes is the channel's valence edge less the insulator's, and that for electrons is the insulator's conduction edge less the channel's. By our own rule, the glass's valence edge passes over one filled level for every 20 anions, which in oxides usually puts it 0.2 to 0.7 eV under the highest, and with nitrogen can put it further. Its conduction edge passes over up to as many empty levels that are spread over fewer than ten atoms.", "run_times": ["r²SCAN and HSE06 on the channel's crystal (4 atoms): 11 s on 16 vCPUs (Intel Xeon).", "melt, quench and vibrations of the glass with PET-MAD, 6 runs (115 atoms): 1,455 to 3,035 s each on 4 vCPUs (AMD EPYC, Intel Xeon).", "r²SCAN relaxation of the glass in the DFT code, 6 runs (115 atoms): 181 to 1,124 s each on 16 vCPUs (AMD EPYC, Intel Xeon).", "levels of the glass in the DFT code, once with HSE06 and twice with dielectric-dependent PBE0, 6 runs (115 atoms): 339 to 747 s each on 16 vCPUs (AMD EPYC, Intel Xeon).", "melt and quench of the insulator on the channel with PET-MAD, 10 runs (302 atoms): 718 to 1,752 s each on 16 vCPUs (AMD EPYC, Intel Xeon).", "r²SCAN relaxation of the stack in the DFT code, 10 runs (392 atoms): 630 to 1,550 s each on 16 vCPUs (Intel Xeon)."]}